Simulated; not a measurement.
{"formula": "CoFeF5", "space_group": "Immm", "property": "a calculation that gave no result", "of": {"calculation": "a slab", "settings": {"faces": 3, "most_electrons": 3000, "hybrid_electrons": 1650, "states": true, "thickness": 12, "hybrid": true}, "face": "(1 0 2)", "cut": "1 of 2"}, "method": {"name": "a slab, for the crystal as relaxed in r²SCAN+U (U = 2.3 eV on Co and 2.5 eV on Fe)", "program": "dft"}, "notes": ["The remaining notes are on the crystal's structure and ground state.", "In our tests on five chlorides and bromides, the gap in r²SCAN with a U was up to 1.5 eV too narrow. We have tested no fluoride, whose gap may be several eV too narrow.", "r²SCAN+U can choose the wrong magnetic order, or give one to a crystal that really has none."], "caution": "The crystal's structure or ground state is in some doubt; see the notes after the results.", "structure": {"cell": {"a": 3.742, "b": 6.35, "c": 7.683}, "sites": [["Co", "2a", 0, 0, 0], ["Fe", "2c", 0.5, 0.5, 0], ["F", "2d", 0.5, 0, 0.5], ["F", "4h", 0, 0.3074, 0.5], ["F", "4i", 0, 0, 0.2495]], "relaxed_in": "r²SCAN+U (U = 2.3 eV on Co and 2.5 eV on Fe)", "starting_structure": "a calculated one from the Alexandria database"}, "ground_state": {"method": "r²SCAN+U", "program": "dft", "energy_above_hull_meV_per_atom": 76, "magnetic_order": "antiferromagnetic"}, "notes_on_the_results": {"notes": ["The slab of (1 0 2) gave no values. A run needed more time or memory than it was given.", "The remaining notes are on the crystal's structure and ground state.", "In its magnetic order, a distortion strains the crystal by up to 1.5% and shifts atoms by up to 0.06 Å, which is averaged out in the structure that is given."]}, "run_times": {"this_calculation": ["The learned potential PET-OMat, first guess at the structure, which DFT may not use (14 atoms): 11 s on 4 vCPUs (Intel Xeon).", "The learned potential PET-OMat, screening and relaxations of candidate slabs, 5 runs: from 12 s (at most 96 atoms) to 8.7 min (at most 96 atoms, 12 faces) on 16 vCPUs, summing to 17 min.", "r²SCAN+U single point, 8 runs (spin-polarised): from 13 s (14 atoms, 72 k-points) to 33 min (112 atoms, 30 k-points, cell with vacuum) on 16 vCPUs, summing to 69 min.", "r²SCAN+U single point, 2 runs (14 atoms, spin-polarised): 30 s (66 k-points) and 30 s (63 k-points) on 4 vCPUs.", "r²SCAN+U single point, 2 runs (168 atoms, 30 k-points, spin-polarised, cell with vacuum): 39 min to 3.4 h each on 32 vCPUs (Intel Xeon).", "r²SCAN+U single point, unfinished (112 atoms, 48 k-points, spin-polarised, cell with vacuum): 73 min on 32 vCPUs (Intel Xeon).", "r²SCAN+U relaxation in a fixed cell, 7 runs (spin-polarised): from 26 s (14 atoms, 72 k-points, 7 steps) to 43 min (112 atoms, 4 k-points, cell with vacuum, 20 steps) on 16 vCPUs, summing to 99 min.", "r²SCAN+U relaxation in a fixed cell (168 atoms, 12 k-points, spin-polarised, cell with vacuum, 10 steps): 76 min on 32 vCPUs (Intel Xeon).", "r²SCAN+U single point with band energies (70 atoms, 9 k-points, bands at 20 k-points, spin-polarised, cell with vacuum): 4.4 min on 16 vCPUs (Intel Xeon).", "r²SCAN+U single point with band energies (168 atoms, 30 k-points, bands at 14 k-points, spin-polarised, cell with vacuum): 49 min on 32 vCPUs (Intel Xeon).", "r²SCAN+U single point with band energies (14 atoms, 45 k-points, bands at 1 k-point, spin-polarised): 12 s on 4 vCPUs (Intel Xeon).", "r²SCAN+U single point, with its SCF unconverged, 2 runs (168 atoms, 4 k-points, spin-polarised, cell with vacuum): 59 min to 1.8 h each on 32 vCPUs (Intel Xeon).", "r²SCAN+U single point, out of memory (168 atoms, 4 k-points, spin-polarised, cell with vacuum): 27 s on 32 vCPUs (Intel Xeon).", "HSE06 single point with band energies (14 atoms, 45 k-points, bands at 4 k-points, spin-polarised): 29 s on 16 vCPUs (AMD EPYC).", "HSE06 single point, with its SCF unconverged (112 atoms, 4 k-points, spin-polarised, cell with vacuum): 2.2 h on 32 vCPUs (Intel Xeon).", "HSE06 single point, out of memory (112 atoms, 4 k-points, spin-polarised, cell with vacuum): 2.7 min on 16 vCPUs (Intel Xeon).", "Together these used 443 vCPU-hours."]}}